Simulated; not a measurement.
{"formula": "Sc4ZrN5", "space_group": "Immm", "property": "plasma frequency and Fermi velocity", "method": {"name": "r²SCAN", "program": "The DFT code and BoltzTraP2 26.3.1", "known_error": "In our tests on 28 metals, its plasma frequencies missed the measured ones by 13% in the median and were mostly too high, most of all in the magnets Fe and FeSn, at 1.7 and 2.6 times the measured."}, "notes": ["BoltzTraP2 interpolated the bands from 312 irreducible k-points. The sums over the Fermi surface are at 300 K, without spin–orbit coupling. The plasma frequency is Drude's, unscreened. All electrons are taken to have one mean free path λ, which isn't calculated. Correlations that make electrons heavier are left out."], "values": {"plasma_frequency_eV": 4.23, "rms_fermi_velocity_1e5_m_per_s": 7.54, "resistivity_times_mean_free_path_1e-16_ohm_m2": 21.3, "lowest_plasma_frequency_eV": 3.64, "highest_plasma_frequency_eV": 4.57, "resistivity_times_mean_free_path_along_best_axis_1e-16_ohm_m2": 18.5, "resistivity_times_mean_free_path_along_worst_axis_1e-16_ohm_m2": 28.6}, "structure": {"cell": {"a": 3.193, "b": 4.508, "c": 15.97}, "sites": [["Sc", "4i", 0, 0, 0.2013], ["Sc", "4i", 0, 0, 0.3977], ["Zr", "2a", 0, 0, 0], ["N", "2d", 0.5, 0, 0.5], ["N", "4j", 0.5, 0, 0.0994], ["N", "4j", 0.5, 0, 0.2999]], "relaxed_in": "r²SCAN", "starting_structure": "a calculated one from the Alexandria database"}, "ground_state": {"method": "r²SCAN", "program": "dft", "energy_above_hull_meV_per_atom": 4, "magnetic_order": "none"}, "notes_on_the_results": {"notes": ["The plasma frequency is 4.57 eV along b, 4.42 along a and 3.64 along c, with a root mean square of 4.23. On their own k-mesh, these sums have 0.14 states per eV and atom at the Fermi level.", "The resistivity times λ is 18.5 × 10⁻¹⁶ Ω m² along b, 19.4 along a and 28.6 along c, with a harmonic mean of 21.3."]}, "run_times": {"this_property": ["r²SCAN single point with band energies (10 atoms, 400 k-points, bands at 120 k-points): 11 s on 4 vCPUs (AMD EPYC).", "r²SCAN single point with band energies, 2 runs (10 atoms, 400 k-points): 10 s (bands at 320 k-points) and 12 s (bands at 312 k-points) on 16 vCPUs (AMD EPYC).", "BoltzTraP2, band interpolation and Boltzmann transport, 2 runs (10 atoms, 4 bands): 5 s (312 irreducible k-points) and 6 s (120 irreducible k-points) on 4 vCPUs (AMD EPYC).", "Together these used 7.3 vCPU-minutes."]}}